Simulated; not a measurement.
{"formula": "Ta2O5", "space_group": "C2/c", "property": "a dopant's or impurity's charge states, levels and formation energy", "of": {"defect": "interstitial Pt"}, "series": ["Guests between the atoms in Ta2O5 (C2/c)", "Pt between the atoms in different crystals"], "results": {"r²SCAN": {"method": {"name": "r²SCAN supercell at one k-point, searched from several starting structures in PBEsol, corrected for its size, and set against HSE06's band edges", "program": "VASP 6.6.1 for the supercells and the alignment of the band edges, and our DFT code for the host's permittivities, gap in HSE06 and competing phases, with our own scripts for the search, the relaxations and the size correction", "known_error": "As it's run here, against 10 measured levels of interstitials (all in Si or Ge), this method was 0.08 eV off on average, or 7% of the gap (18% at worst), where guessing mid-gap is 27% off. Any that it didn't find in the gap (2) count as at its edge. That passed our mark. As it's run here, against 33 measured levels of 4d and 5d metals on a site (21 in Si or Ge), this method was 0.18 eV off on average, or 14% of the gap (35% at worst), and mostly too high, where guessing mid-gap is 26% off. Any that it didn't find in the gap (5) count as at its edge. That passed our mark. The tests of the method as it's run here weren't blind: the calculation, and our rules for which values count, were refined after results on those cases had been seen, though nothing was fitted to them. Formation energies were checked only for 8 interstitial 3d metals in Si, and were 0.43 eV (16%) from measured ones on average, and mostly too low.", "formation_energies": "They are VASP's, all lowered by 0.22 eV, which is our DFT code's difference from it on single points at a charge of +4, each with its own elements. That is because VASP's PAW files here are lighter. At a charge of 0 the shifted energy still lies about 0.14 eV below our DFT code's."}, "values": {"host_band_gap_in_HSE06_eV": 4.74, "further_charges_may_be_stable": true, "transition_levels": [{"charges": "+6/+5", "above_valence_band_eV": 0.35, "below_conduction_band_eV": 4.39}, {"charges": "+5/+4", "above_valence_band_eV": 0.59, "below_conduction_band_eV": 4.15}, {"charges": "+4/+2", "above_valence_band_eV": 2.58, "below_conduction_band_eV": 2.16}, {"charges": "+2/0", "above_valence_band_eV": 2.74, "below_conduction_band_eV": 2.0}], "formation_energy_with_fermi_level_at_valence_band_top_eV": {"+6": -8.21, "+5": -7.86, "+4": -7.27, "+3": -4.51, "+2": -2.11, "+1": 1.07, "0": 3.36}, "formation_energy_with_fermi_level_in_mid_gap_eV": 2.21, "growth_for_these_energies": {"favours_the_defect": "most", "chemical_potentials_from_elements_at_0_K_eV": {"Pt": 0.0}, "in_equilibrium_with": ["elemental Pt"]}, "unpaired_electrons": {"+6": 2, "+5": 1, "+4": 0, "+2": 0, "0": 0}, "capture_of_a_carrier": {"charge_before": 2, "captures": "hole", "zero_phonon_line_eV": 2.4, "relaxation_energy_eV": 1.27, "mean_phonon_energy_meV": 45, "huang_rhys_factor": 28.1, "classical_barrier_to_nonradiative_capture_eV": 0.25, "emission_peak_if_radiative_eV": 1.13, "emission_width_at_300_K_eV": 0.67}}, "bader_charges": {"method": "Bader's partition of r²SCAN's density in our DFT code, on VASP's structures and spins, in units of e. They are usually much smaller than formal charges.", "by_the_cell's_charge": {"+6": {"guest": 1.89, "nearest_neighbours": [{"element": "O", "count": 6, "mean_charge": -1.02, "in_the_perfect_crystal": -1.19}]}, "+5": {"guest": 1.78, "nearest_neighbours": [{"element": "O", "count": 6, "mean_charge": -1.07, "in_the_perfect_crystal": -1.19}]}, "+4": {"guest": 1.6, "nearest_neighbours": [{"element": "O", "count": 6, "mean_charge": -1.12, "in_the_perfect_crystal": -1.19}]}, "+2": {"guest": 0.93, "nearest_neighbours": [{"element": "O", "count": 5, "mean_charge": -1.14, "in_the_perfect_crystal": -1.17}]}, "0": {"guest": 0.17, "nearest_neighbours": [{"element": "O", "count": 2, "mean_charge": -1.12, "in_the_perfect_crystal": -1.17}]}}}, "second_code": {"method": "Our DFT code repeated the stable states in r²SCAN as single points on VASP's structures and spins, with its own PAW files and its own energies of the elements. It then searched each for a lower electronic state, with the spin free and the atoms held. The structures, the band edges, any change in a larger supercell and any hydrogen-like estimate are taken from the first calculation, so those aren't checked.", "levels_above_valence_band": {"(+6/+5)": {"VASP_eV": 0.35, "dft_eV": 0.39, "difference_as_percent_of_the_gap": 0.9}, "(+5/+4)": {"VASP_eV": 0.59, "dft_eV": 0.65, "difference_as_percent_of_the_gap": 1.2}, "(+4/+2)": {"VASP_eV": 2.58, "dft_eV": 2.61, "difference_as_percent_of_the_gap": 0.8}, "(+2/0)": {"VASP_eV": 2.74, "dft_eV": 2.77, "difference_as_percent_of_the_gap": 0.7}}, "formation_energy_from_the_elements_in_mid_gap": {"VASP_eV": 2.43, "dft_eV": 2.21, "difference_as_percent": -9.0}, "search_by_charge": {"+6": "It found no state more than 0.05 eV lower.", "+5": "It found no state more than 0.05 eV lower.", "+4": "It found no state more than 0.05 eV lower.", "+2": "It found no state more than 0.05 eV lower.", "0": "It found no state more than 0.05 eV lower."}}, "g0w0": {"method": "Our DFT code ran G₀W₀ from r²SCAN, without spin–orbit coupling, on the host's own cell, with a k-mesh of 3×3×3, and on the defect's closed shells, with the supercell's 70 sites and one k-point. A closed shell's quasiparticle gives the level with the atoms held, and our own code corrects that for the cell's size, taking its charge as a point. VASP's energy of the relaxation that follows is added where an electron leaves, and subtracted where one arrives. A level that takes several electrons at once is the mean of its steps. These levels weren't converged in the cell's size or checked against measurements, and a d or f level can depend strongly on the functional from which G₀W₀ starts.", "host's_gap_eV": 4.9, "levels": {"(+5/+4)": {"r²SCAN's_level_as_percent_of_HSE06's_gap": 13, "G₀W₀'s_level_above_its_valence_band_eV": 0.18, "as_percent_of_its_gap": 4, "steps": [{"from_charge": 4, "to_charge": 5, "G₀W₀'s_level_with_the_atoms_held_eV": -0.43, "r²SCAN's_relaxation_energy_eV": 0.6}]}, "(+4/+2)": {"r²SCAN's_level_as_percent_of_HSE06's_gap": 54, "G₀W₀'s_level_above_its_valence_band_eV": 2.5, "as_percent_of_its_gap": 51, "steps": [{"from_charge": 4, "to_charge": 3, "G₀W₀'s_level_with_the_atoms_held_eV": 3.93, "r²SCAN's_relaxation_energy_eV": 1.19}, {"from_charge": 2, "to_charge": 3, "G₀W₀'s_level_with_the_atoms_held_eV": 0.99, "r²SCAN's_relaxation_energy_eV": 1.27}]}, "(+2/0)": {"r²SCAN's_level_as_percent_of_HSE06's_gap": 58, "G₀W₀'s_level_above_its_valence_band_eV": 2.75, "as_percent_of_its_gap": 56, "steps": [{"from_charge": 2, "to_charge": 1, "G₀W₀'s_level_with_the_atoms_held_eV": 4.4, "r²SCAN's_relaxation_energy_eV": 1.09}, {"from_charge": 0, "to_charge": 1, "G₀W₀'s_level_with_the_atoms_held_eV": 1.27, "r²SCAN's_relaxation_energy_eV": 0.92}]}}}}, "HSE06": {"method": {"name": "HSE06 supercell at one k-point, with the atoms relaxed from where r²SCAN left them after a search in PBEsol, and corrected for its size", "program": "Our DFT code, after the semilocal runs in VASP 6.6.1, with our own scripts for the search, the relaxations and the size correction", "known_error": "As it's run here, against 9 measured levels of interstitials (all in Si or Ge), this method was 0.13 eV off on average, or 12% of the gap (28% at worst), where guessing mid-gap is 26% off. Any that it didn't find in the gap (2) count as at its edge. That missed our pass mark, since it lacked over a fifth of the levels. It gave no value for 1 more. As it's run here, against 33 measured levels of 4d and 5d metals on a site (21 in Si or Ge), this method was 0.12 eV off on average, or 10% of the gap (32% at worst), and mostly too high, where guessing mid-gap is 26% off. Any that it didn't find in the gap (6) count as at its edge. That passed our mark. The tests of the method as it's run here weren't blind: the calculation, and our rules for which values count, were refined after results on those cases had been seen, though nothing was fitted to them."}, "values": {"host_band_gap_eV": 4.75, "further_charges_may_be_stable": true, "transition_levels": [{"charges": "+6/+5", "above_valence_band_eV": 0.14, "below_conduction_band_eV": 4.61}, {"charges": "+5/+4", "above_valence_band_eV": 0.38, "below_conduction_band_eV": 4.37}, {"charges": "+4/+2", "above_valence_band_eV": 2.61, "below_conduction_band_eV": 2.14}, {"charges": "+2/0", "above_valence_band_eV": 2.88, "below_conduction_band_eV": 1.87}]}}, "DD-RSH-CAM": {"method": {"name": "DD-RSH-CAM supercell at one k-point, with the atoms relaxed from where r²SCAN left them after a search in PBEsol, and corrected for its size", "program": "Our DFT code, after the semilocal runs in VASP 6.6.1, with our own scripts for the search, the relaxations and the size correction", "known_error": "As it's run here, against 9 measured levels of interstitials (all in Si or Ge), this method was 0.23 eV off on average, or 20% of the gap (54% at worst), and mostly too high, where guessing mid-gap is 26% off. Any that it didn't find in the gap (2) count as at its edge. That missed our pass mark, since it lacked over a fifth of the levels. It gave no value for 1 more. As it's run here, against 31 measured levels of 4d and 5d metals on a site (21 in Si or Ge), this method was 0.17 eV off on average, or 13% of the gap (32% at worst), and mostly too high, where guessing mid-gap is 25% off. Any that it didn't find in the gap (6) count as at its edge. That passed our mark. It gave no value for 2 more. The tests of the method as it's run here weren't blind: the calculation, and our rules for which values count, were refined after results on those cases had been seen, though nothing was fitted to them."}, "values": {"host_band_gap_eV": 5.64, "further_charges_may_be_stable": true, "transition_levels": [{"charges": "+6/+5", "above_valence_band_eV": 0.84, "below_conduction_band_eV": 4.8}, {"charges": "+5/+4", "above_valence_band_eV": 1.0, "below_conduction_band_eV": 4.65}, {"charges": "+4/+2", "above_valence_band_eV": 3.17, "below_conduction_band_eV": 2.47}, {"charges": "+2/0", "above_valence_band_eV": 3.51, "below_conduction_band_eV": 2.14}]}}}, "formation_energy_from_the_elements_in_mid_gap": {"about": "The guest comes from its element at 0 K, and any atom that it replaces returns to its own, so no compound limits their chemical potentials. The Fermi level is in the middle of HSE06's gap, and each method has its own lowest charge there. The elements have r²SCAN's structures and magnetic orders in each method, but for weak moments and moves worth under 0.05 eV, and any change that r²SCAN found in a larger supercell is added in each. Unless it's noted otherwise, the r²SCAN and rev-vdW-DF2 values are VASP's, shifted by our DFT code's difference from it on single points in r²SCAN. The HSE06 value comes from the same code and supercells as its levels, with no dispersion forces. The rev-vdW-DF2 value comes from single points in VASP on r²SCAN's structures and spins, at each charge within 0.5 eV of the lowest in r²SCAN. HSE06's and rev-vdW-DF2's formation energies haven't been checked against measurements. HSE06's value rests on elemental Pt, and a hybrid is poorly suited to a metal with partly filled d bands. The shift of VASP's values is 0.22 eV downwards.", "r²SCAN": {"program": "VASP, shifted towards our DFT code", "charge": 4, "energy_eV": 2.21}, "HSE06": {"program": "our DFT code", "charge": 4, "energy_eV": 1.97, "by_charge_with_fermi_level_at_valence_band_top_eV": {"+6": -8.06, "+5": -7.92, "+4": -7.54, "+2": -2.31, "0": 3.44}}, "rev-vdW-DF2": {"program": "VASP, shifted towards our DFT code", "charge": 4, "energy_eV": 2.36}, "agreement": {"on_the_sign": "they agree", "spread_eV": 0.39, "spread_as_percent_of_the_mean_size": 18}}, "explaining_quantities": {"about": "These are for the first supercell, and the charges that came out stable, except those whose energy is only an estimate. Each functional relaxes from the last one's structure, and stops once it's predicted to gain under 8 meV more (16 in r²SCAN, after its first step), so distances may be a few hundredths of an Å off its own minimum, or still the last one's. One k-point can split bonds that should be equal, by as much as 6% for a soft centre in a narrow gap, and so a splitting of that size doesn't show a real distortion. A guest's move off its site may be false too. Orbitals are Kohn–Sham ones at the supercell's one k-point, which misses the band edges, and count from that functional's own valence-band top with no correction for the cell's charge, so they aren't transition levels. The nearest atoms needn't all be bonded.", "host_band_edges_on_r²SCAN's_structure_with_the_mean_potentials_aligned": {"r²SCAN": {"valence_band_top_eV": 0.0, "conduction_band_bottom_eV": 3.63}, "HSE06": {"valence_band_top_eV": -0.72, "conduction_band_bottom_eV": 4.02}}, "host_static_permittivity_in_r²SCAN_principal_values": [20.1, 29.1, 47.3], "r²SCAN": {"moments_and_shares": "within VASP's atomic spheres", "by_charge": {"+6": {"nearest_atoms_Å": {"O": [1.92, 1.93, 1.95, 1.99, 2.0, 2.0]}, "largest_move_of_a_host_atom_Å": 0.34, "the_cell's_moment_μB": 2, "moment_on_the_guest_μB": 0.47, "highest_filled_orbital": {"eV": -0.15, "percent_on_the_guest": 13}, "lowest_empty_orbital": {"eV": 0.26, "percent_on_the_guest": 24}}, "+5": {"nearest_atoms_Å": {"O": [1.93, 1.94, 1.99, 2.01, 2.01, 2.03]}, "largest_move_of_a_host_atom_Å": 0.31, "the_cell's_moment_μB": 1, "moment_on_the_guest_μB": 0.31, "highest_filled_orbital": {"eV": 0.02, "percent_on_the_guest": 23}, "lowest_empty_orbital": {"eV": 0.43, "percent_on_the_guest": 36}}, "+4": {"nearest_atoms_Å": {"O": [1.98, 2.01, 2.01, 2.01, 2.02, 2.04]}, "largest_move_of_a_host_atom_Å": 0.28, "the_cell's_moment_μB": 0, "highest_filled_orbital": {"eV": 0.1, "percent_on_the_guest": 36}, "lowest_empty_orbital": {"eV": 3.09, "percent_on_the_guest": 47}}, "+2": {"nearest_atoms_Å": {"O": [1.98, 2.02, 2.03, 2.07, 2.41]}, "largest_move_of_a_host_atom_Å": 0.35, "the_cell's_moment_μB": 0, "highest_filled_orbital": {"eV": 1.22, "percent_on_the_guest": 52}, "lowest_empty_orbital": {"eV": 3.37, "percent_on_the_guest": 37}}, "0": {"nearest_atoms_Å": {"O": [1.97, 2.01, 2.43], "Ta": [2.58]}, "largest_move_of_a_host_atom_Å": 0.67, "the_cell's_moment_μB": 0, "highest_filled_orbital": {"eV": 1.23, "percent_on_the_guest": 62}, "lowest_empty_orbital": {"eV": 3.74, "percent_on_the_guest": 0}}}}, "HSE06": {"moments_and_shares": "Hirshfeld's and Voronoi's, in our DFT code", "by_charge": {"+6": {"nearest_atoms_Å": {"O": [1.88, 1.91, 1.92, 1.96, 1.99, 1.99]}, "largest_move_of_a_host_atom_Å": 0.37, "the_cell's_moment_μB": 2, "moment_on_the_guest_μB": 0.47, "highest_filled_orbital": {"eV": -0.15, "percent_on_the_guest": 7}, "lowest_empty_orbital": {"eV": 1.51, "percent_on_the_guest": 21}}, "+5": {"nearest_atoms_Å": {"O": [1.89, 1.91, 1.97, 1.99, 1.99, 2.0]}, "largest_move_of_a_host_atom_Å": 0.33, "the_cell's_moment_μB": 1, "moment_on_the_guest_μB": 0.33, "highest_filled_orbital": {"eV": -0.01, "percent_on_the_guest": 16}, "lowest_empty_orbital": {"eV": 1.6, "percent_on_the_guest": 30}}, "+4": {"nearest_atoms_Å": {"O": [1.95, 1.98, 2.0, 2.0, 2.0, 2.01]}, "largest_move_of_a_host_atom_Å": 0.28, "the_cell's_moment_μB": 0, "highest_filled_orbital": {"eV": 0.05, "percent_on_the_guest": 27}, "lowest_empty_orbital": {"eV": 4.49, "percent_on_the_guest": 27}}, "+2": {"nearest_atoms_Å": {"O": [1.98, 2.0, 2.01, 2.05, 2.43]}, "largest_move_of_a_host_atom_Å": 0.34, "the_cell's_moment_μB": 0, "highest_filled_orbital": {"eV": 1.34, "percent_on_the_guest": 45}, "lowest_empty_orbital": {"eV": 4.69, "percent_on_the_guest": 15}}, "0": {"nearest_atoms_Å": {"O": [1.96, 1.99, 2.46], "Ta": [2.58]}, "largest_move_of_a_host_atom_Å": 0.61, "the_cell's_moment_μB": 0, "highest_filled_orbital": {"eV": 1.55, "percent_on_the_guest": 53}, "lowest_empty_orbital": {"eV": 4.88, "percent_on_the_guest": 0}}}}, "DD-RSH-CAM": {"moments_and_shares": "Hirshfeld's and Voronoi's, in our DFT code", "by_charge": {"+6": {"nearest_atoms_Å": {"O": [1.92, 1.93, 1.94, 1.95, 1.98, 1.99]}, "largest_move_of_a_host_atom_Å": 0.38, "the_cell's_moment_μB": 2, "moment_on_the_guest_μB": 0.22, "highest_filled_orbital": {"eV": -0.16, "percent_on_the_guest": 5}, "lowest_empty_orbital": {"eV": 3.15, "percent_on_the_guest": 10}}, "+5": {"nearest_atoms_Å": {"O": [1.93, 1.93, 1.97, 1.98, 1.98, 2.0]}, "largest_move_of_a_host_atom_Å": 0.36, "the_cell's_moment_μB": 1, "moment_on_the_guest_μB": 0.13, "highest_filled_orbital": {"eV": -0.08, "percent_on_the_guest": 13}, "lowest_empty_orbital": {"eV": 3.17, "percent_on_the_guest": 12}}, "+4": {"nearest_atoms_Å": {"O": [1.93, 1.96, 2.0, 1.99, 2.0, 2.01]}, "largest_move_of_a_host_atom_Å": 0.27, "the_cell's_moment_μB": 0, "highest_filled_orbital": {"eV": -0.04, "percent_on_the_guest": 23}, "lowest_empty_orbital": {"eV": 5.5, "percent_on_the_guest": 20}}, "+2": {"nearest_atoms_Å": {"O": [1.98, 1.99, 2.01, 2.04, 2.45]}, "largest_move_of_a_host_atom_Å": 0.32, "the_cell's_moment_μB": 0, "highest_filled_orbital": {"eV": 1.42, "percent_on_the_guest": 46}, "lowest_empty_orbital": {"eV": 5.64, "percent_on_the_guest": 10}}, "0": {"nearest_atoms_Å": {"O": [1.96, 1.99, 2.49], "Ta": [2.58]}, "largest_move_of_a_host_atom_Å": 0.57, "the_cell's_moment_μB": 0, "highest_filled_orbital": {"eV": 1.8, "percent_on_the_guest": 54}, "lowest_empty_orbital": {"eV": 5.78, "percent_on_the_guest": 0}}}}}, "structure": {"host": {"relaxed_in": "r²SCAN", "relaxed_by": "our DFT code", "cell": {"a": 12.823, "b": 4.867, "c": 5.535, "beta": 103.8}, "sites": [["Ta", "8f", 0.1403, 0.2463, 0.2657], ["O", "4e", 0, 0.1033, 0.25], ["O", "8f", 0.1103, 0.4453, 0.9752], ["O", "8f", 0.2049, 0.0705, 0.6276]], "starting_structure": "a calculated one from the Open Quantum Materials Database"}, "defect_in_r²SCAN": {"supercell_vectors_Å": [[6.411, -7.301, 0.028], [-7.755, -2.434, 5.341], [-5.068, -7.301, -5.397]], "the_16_nearest_atoms_from_the_guest_by_charge_Å": {"+6": [["O", -1.71, -0.75, -0.44], ["O", 0.99, -1.46, -0.77], ["O", 0.3, -0.82, 1.75], ["O", -0.05, 0.67, -1.88], ["O", -0.7, 1.71, 0.75], ["O", 1.8, 0.87, 0.06], ["Ta", 1.91, 0.07, -2.14], ["Ta", 1.09, -2.69, 0.87], ["Ta", 1.11, 2.76, 0.89], ["Ta", -1.99, 0.11, -2.41], ["O", -0.73, -3.07, 0.62], ["O", 2.75, -1.49, 1.34], ["O", 1.37, 1.66, 2.69], ["O", -2.82, 1.6, -1.4], ["O", -2.5, -1.41, 2.13], ["Ta", -2.51, 2.49, 0.56]], "+5": [["O", 1.0, -1.46, -0.76], ["O", -1.72, -0.78, -0.43], ["O", -0.69, 1.71, 0.76], ["O", 0.3, -0.84, 1.8], ["O", -0.05, 0.67, -1.89], ["O", 1.84, 0.86, 0.08], ["Ta", 1.92, 0.06, -2.11], ["Ta", 1.1, -2.64, 0.92], ["Ta", -1.98, 0.11, -2.36], ["Ta", 1.12, 2.73, 0.91], ["O", -0.72, -3.07, 0.65], ["O", 1.38, 1.67, 2.72], ["O", 2.83, -1.53, 1.36], ["O", -2.81, 1.6, -1.37], ["Ta", 0.4, 0.12, 3.52], ["Ta", -2.52, 2.49, 0.59]], "+4": [["O", 0.99, -1.51, -0.81], ["O", 0.29, -0.86, 1.79], ["O", -0.74, 1.71, 0.75], ["O", -0.07, 0.65, -1.91], ["O", -1.78, -0.82, -0.47], ["O", 1.86, 0.84, 0.06], ["Ta", 1.89, 0.0, -2.1], ["Ta", 1.06, -2.63, 0.84], ["Ta", 1.09, 2.67, 0.87], ["Ta", -1.99, 0.03, -2.27], ["O", -0.75, -3.13, 0.67], ["O", 1.35, 1.62, 2.71], ["O", 2.81, -1.55, 1.33], ["Ta", 0.37, 0.09, 3.5], ["O", -2.86, 1.59, -1.4], ["Ta", -2.56, 2.45, 0.56]], "+2": [["O", -0.71, 1.7, 0.74], ["O", 0.36, -0.97, 1.73], ["O", 1.06, -1.53, -0.81], ["O", 0.01, 0.6, -1.98], ["O", -1.93, -1.21, -0.78], ["O", 2.46, 0.87, -0.15], ["Ta", 1.23, 2.3, 0.69], ["Ta", 1.96, -0.08, -2.05], ["Ta", -1.85, -0.13, -2.3], ["Ta", 1.13, -2.7, 0.77], ["O", 1.52, 1.4, 2.59], ["O", -0.66, -3.26, 0.57], ["Ta", -2.53, 2.33, 0.47], ["O", -2.79, 1.44, -1.49], ["Ta", 0.46, -0.05, 3.46], ["O", -2.42, -1.58, 1.99]], "0": [["O", 0.27, 1.75, 0.85], ["O", -0.83, -1.54, -0.99], ["O", 1.32, -1.32, 1.56], ["Ta", -1.6, 2.01, 0.2], ["Ta", -0.87, -0.26, -2.46], ["O", 0.96, 0.36, -2.63], ["O", 1.98, -1.84, -1.11], ["O", -2.68, 0.52, 1.03], ["O", -2.0, 1.23, -1.78], ["Ta", 2.12, 2.09, 0.45], ["O", -1.58, -1.87, 1.8], ["O", -0.45, 0.3, 3.07], ["O", 3.07, 0.5, -0.33], ["Ta", -1.58, -2.92, 0.28], ["Ta", 1.35, -0.37, 3.17], ["Ta", 2.01, -2.87, 0.44]]}}}, "notes": {"on all the methods": ["Charges from +6 to 0 were calculated, in a supercell of 70 atoms whose images lie 9.7 Å apart. There, at one mean-value k-point, away from Γ, VASP relaxed 134 defect structures with PBEsol, and then, with r²SCAN, the best at each charge that the defect held. A relaxation stops, often at its first step in the second functional, once it is predicted to gain under 4 meV more in the first or 8 meV in the second (16 after its first step), and that gain is counted. One that runs out of steps may have up to 50 meV left. The size correction (after Kumagai and Oba) uses a static permittivity of 20 to 47 by axis. Of the structures in PBEsol, 84 began from random places, at charges of +6, +5, +4, +3, +2, +1 and 0, and five of these came to no usable end. Where PBEsol left other forms near the best there, the lowest few were relaxed in r²SCAN too. Last, seven in PBEsol began from the best structure of a nearby charge. That stage found no clearly lower state that is counted.", "With r²SCAN, VASP also ran the states that are stable or nearly so in a larger supercell, of 168 atoms whose images lie 12.8 Å apart, but at a charge of +6, a carrier that was held in the first cell didn't stay localised there by our test, which can be too strict. So they all keep the first cell's energies, of which that state's is less sure than usual.", "Only its likeliest places and some random ones were calculated, so a lower one may have been missed.", "A guest that takes a host atom's site, and leaves that atom between the others, can count as this defect too, but the search often misses such forms. The values aren't compared with those of the two as separate defects, which may cost less.", "Only the nearest neighbours are listed, so longer bonds may be left out.", "Every value leaves out spin–orbit coupling, which in r²SCAN narrows the host's gap by 0.03 eV (1%). It is strong in the 5d shell of Pt, so any level or spin that involves that shell is less sure.", "The host was relaxed with its symmetry kept. On a coarser k-mesh that both codes took, VASP's gap with the supercell's PAW files differs from our DFT code's in HSE06 by −0.093 eV (−2.0%), and in DD-RSH-CAM by −0.162 eV (−2.9%). The conduction-band bottom is set by our DFT code's gap, so depths below it from VASP's cells would change by as much against VASP's own.", "DD-RSH-CAM's share of exact exchange comes from the electronic permittivity in r²SCAN, and wasn't made self-consistent. Fitted to the screening in the random-phase approximation on r²SCAN's bands, its inverse range is 1.43 Å⁻¹.", "The search can still miss a lower structure. In 91 settled defects of a random sample, twelve further random starting structures at each charge that they held lowered the least energy at some Fermi level by over 0.1 eV in 11, in r²SCAN's first supercell. The median of those falls was 0.4 eV (17% of the gap), and the largest 1.9 eV. Counting unstable charges too, 27 of 424 states fell by over 0.1 eV. This record's values include no such further random structures.", "To scale any error here, 0.1 eV is 2.1% of this crystal's gap in HSE06. The tests and other runs of ours that the methods' notes cite mostly used earlier builds of the programs."], "on r²SCAN": ["Aligned by the mean electrostatic potential, HSE06's valence-band top lies 0.72 eV below r²SCAN's, and its conduction-band bottom 0.39 eV above r²SCAN's, whose gap is 3.63 eV with the supercell's settings. Unless it is said below, a deep level stays put while those edges move, so its depth changes by that edge's shift.", "The level (+4/+2) takes more than one electron at once (negative U), and there the charge +3 lies 0.18 eV higher. The level (+2/0) takes more than one electron at once (negative U), and there the charge +1 lies 0.45 eV higher.", "At a charge of +4, it has 6 O at 1.98 to 2.04 Å. At a charge of +5, with one unpaired electron and 75% of the atoms' spin on one Pt and two O, it has 6 O at 1.93 to 2.03 Å. At a charge of +2, it has 5 O at 1.98 to 2.41 Å. At a charge of +6, with two unpaired electrons and 58% of the atoms' spin on one Pt and two O, it has 6 O at 1.92 to 2.00 Å. At a charge of 0, it has 2 O at 1.97 to 2.01 Å.", "At a charge of +2 the defect can capture a hole from the valence-band top, which frees 2.40 eV. The atoms then move, by 3.8 amu^½ Å in mass-weighted distance, and give 1.27 eV to phonons, so the emission peaks at 1.13 eV. Of that relaxation, 0.41 eV is the correction for the cell's size, mostly for the ions' polarisation beyond it. The motion and its forces are only those within the cell. By the forces that set off that motion, the phonons' mean energy is 45 meV, and so the Huang–Rhys factor is 28. That makes the band 0.56 eV wide at half its height in the cold, and 0.67 eV at 300 K. The two states' parabolas cross 0.25 eV up, which is the classical barrier to capture without light. Any error in HSE06's gap passes into these energies. This capture is at the level (+3/+2), 2.40 eV above the valence-band top and 2.34 eV below the conduction-band bottom. That isn't among the levels above, since the state at a charge of +3 misses being stable by 0.18 eV where it comes nearest. In that state, with one unpaired electron and 57% of the atoms' spin on one Pt, it has 6 O at 2.01 to 2.32 Å. Stiff modes rule the phonons' mean energy, so the Huang–Rhys factor is a lower bound. This isn't the light of a transition within Pt's own d or f shells, which wasn't calculated. The hole is taken from its band's edge, though by this method it first traps itself in this crystal, by 0.50 eV, which would lower the zero-phonon line by as much. In our tests of an earlier version of this method in GaN, emission peaks were 0.15 to 0.9 eV too low, or 4 to 26% of its gap.", "Where Pt has a partly filled d or f shell, its levels are less sure, since r²SCAN misplaces such a shell. No run was made at a negative charge, since the search stops where PBEsol shows no level of the defect's own for more electrons, so such a state isn't ruled out. At a charge of +6 the correction for the cell's size is 3.3 eV. It takes the charge as a point, and hasn't been tested here at so high a charge, so what rests on that state is less sure than usual.", "With the Fermi level less than 1.82 eV above the valence-band top its energy is below zero, so it would form until it had pushed the Fermi level back.", "The size correction reaches 3.3 eV, so the energy at a charge of +6, +5 and +4 is less sure. The level (+6/+5) lies inside r²SCAN's own valence band, and would leave the gap if it moved with that edge to HSE06's. The level (+5/+4) lies inside r²SCAN's own valence band, and would leave the gap if it moved with that edge to HSE06's. By this method, the last hole at a charge of +6 and +5 is bound hardly more deeply, if at all, than one that traps itself in the perfect crystal, which gains 0.50 eV with its self-interaction avoided. So it may belong or pass to the host, and those charges may not be stable. In such a compound of Ta, HSE06's gap may be too wide as well as too narrow, and the levels' depths err with it. The edges' error also passes into the formation energies of charged states, and of those with a shallow or localised carrier.", "The chemical potentials rest on energies at 0 K in r²SCAN, by our DFT code, of the elements, the host and any competing phases, each relaxed within its symmetry and searched for lower magnetic states in small cells. Those phases were picked from lists of known and predicted crystals by earlier calculations and learned potentials' estimates, so one may have been missed. Unmeasured cells that seem to be only the host with a little of the guest weren't counted."], "on HSE06": ["Our DFT code then relaxed the perfect cell and seven of the defect's structures in HSE06, on the same lattice. The perfect cell's atoms moved by up to 0.04 Å, which gained 0.10 eV, and the defect's structures were given the same moves beforehand. The valence-band top and the gap of 4.75 eV are HSE06's by our DFT code for the crystal's own cell, whose atoms were relaxed likewise, but on a k-mesh and with its symmetry kept. That widened the gap by 0.01 eV.", "At each structure's end our DFT code searched for a lower electronic state, with the net spin free. The atoms were held in that search, so it can miss a state that is lower only once they have moved. For the states that count it found none more than 0.03 eV lower.", "As the Fermi level rises through the gap, the defect's charge goes from +6 to +5, then +4, then +2, then 0. (+6/+5) lies 0.14 eV above the valence-band top and 4.61 eV below the conduction-band bottom. (+5/+4) lies 0.38 eV above the valence-band top and 4.37 eV below the conduction-band bottom. (+4/+2) lies 2.61 eV above the valence-band top and 2.14 eV below the conduction-band bottom. It takes more than one electron at once (negative U), and there the charge +3 lies 0.24 eV higher. (+2/0) lies 2.88 eV above the valence-band top and 1.87 eV below the conduction-band bottom. It takes more than one electron at once (negative U), and there the charge +1 lies 0.48 eV higher. No negative state was found to be stable in the gap.", "Counting from the valence-band top, the study from r²SCAN's energies, in HSE06's gap of 4.74 eV on r²SCAN's structure, has (+6/+5) at 0.35 eV; (+5/+4) at 0.59 eV; (+4/+2) at 2.58 eV; (+2/0) at 2.74 eV.", "At a charge of +4, it has 6 O at 1.95 to 2.01 Å. At a charge of +5, with one unpaired electron and 76% of the atoms' spin on one O and one Pt, it has 6 O at 1.89 to 2.00 Å. At a charge of +6, with two unpaired electrons and 80% of the atoms' spin on two O and one Pt, it has 6 O at 1.88 to 1.99 Å. At a charge of +2, it has 4 O at 1.98 to 2.05 Å. At a charge of 0, it has 2 O at 1.96 to 1.99 Å.", "The defect's own relaxation in HSE06 gained 0.21 eV at +6, 0.13 eV at +5, 0.07 eV at +4, 0.05 eV at +3, 0.05 eV at +2, 0.05 eV at +1 and 0.05 eV at 0.", "The following capture's numbers are only for information, and aren't settled, since one of its two states isn't counted as stable. At a charge of +3 the defect can capture an electron from the conduction-band bottom, which frees 2.38 eV. The atoms then move, by 3.8 amu^½ Å in mass-weighted distance, and give 1.38 eV to phonons, so the emission peaks at 1.00 eV. Of that relaxation, 0.26 eV is the correction for the cell's size, mostly for the ions' polarisation beyond it. The motion and its forces are only those within the cell. By the forces that set off that motion, the phonons' mean energy is 56 meV, and so the Huang–Rhys factor is 25. That makes the band 0.65 eV wide at half its height in the cold, and 0.73 eV at 300 K. The two states' parabolas cross 0.18 eV up, which is the classical barrier to capture without light. Any error in HSE06's gap passes into these energies. This capture is at the level (+3/+2), 2.37 eV above the valence-band top and 2.38 eV below the conduction-band bottom. That isn't among the levels above, since the state at a charge of +3 misses being stable by 0.24 eV where it comes nearest. In that state, with one unpaired electron and 56% of the atoms' spin on one Pt, it has 6 O at 1.99 to 2.30 Å.", "Where Pt has a partly filled d or f shell, its levels are less sure, since its starting structures and spins come from semilocal functionals, and a hybrid too can misplace such a shell. No run was made at a negative charge, since the search stops where PBEsol shows no level of the defect's own for more electrons, so such a state isn't ruled out. That near the valence-band top, and at so high a charge, (+6/+5) may not lie in the gap at all, given the error of the correction for the cell's size. At a charge of +6 the correction for the cell's size is 1.0 eV. It takes the charge as a point, and hasn't been tested here at so high a charge, so what rests on that state is less sure than usual.", "In the study in r²SCAN, the last hole at a charge of +6 and +5 is bound hardly more deeply, if at all, than one that traps itself in the perfect crystal, which gains 0.50 eV with its self-interaction avoided. So it may belong or pass to the host, and those charges may not be stable. In such a compound of Ta, HSE06's gap may be too wide as well as too narrow, and the levels' depths err with it.", "The search can miss holes that are trapped on separate anions, and the hybrid was given a further start for them only where its notes say so, on one choice of atoms. So a state with several holes may lie lower than any here, by some tenths of an eV or more, which would move or add levels on the valence band's side."], "on DD-RSH-CAM": ["Our DFT code then relaxed the perfect cell and seven of the defect's structures in DD-RSH-CAM, on the same lattice. The perfect cell's atoms moved by up to 0.07 Å, which gained 0.39 eV, and the defect's structures were given the same moves beforehand. The valence-band top and the gap of 5.64 eV are DD-RSH-CAM's by our DFT code for the crystal's own cell, whose atoms were relaxed likewise, but on a k-mesh and with its symmetry kept. That widened the gap by 0.02 eV. DD-RSH-CAM's share of exact exchange falls from 100% at short range to 19% at long range, which is the inverse of the crystal's electronic permittivity, and is half way between at 0.3 Å. Where a band edge is made of d levels whose shell isn't full, DD-RSH-CAM's gap can be far too wide: by 1 to 3 eV in the monoxides from MnO to NiO (Liu et al., 2020, J. Phys.: Condens. Matter 32, 015502). In our tests it is 0.7 eV too wide in TiO₂, whose shell is empty, and in LiCoO₂, whose cobalt has no moment, it is 6.5 eV where HSE06 gives 4.2.", "At each structure's end our DFT code searched for a lower electronic state, with the net spin free. The atoms were held in that search, so it can miss a state that is lower only once they have moved. For the states that count it found none more than 0.03 eV lower.", "As the Fermi level rises through the gap, the defect's charge goes from +6 to +5, then +4, then +2, then 0. (+6/+5) lies 0.84 eV above the valence-band top and 4.80 eV below the conduction-band bottom. (+5/+4) lies 1.00 eV above the valence-band top and 4.65 eV below the conduction-band bottom. (+4/+2) lies 3.17 eV above the valence-band top and 2.47 eV below the conduction-band bottom. It takes more than one electron at once (negative U), and there the charge +3 lies 0.15 eV higher. (+2/0) lies 3.51 eV above the valence-band top and 2.14 eV below the conduction-band bottom. It takes more than one electron at once (negative U), and there the charge +1 lies 0.39 eV higher. No negative state was found to be stable in the gap.", "Counting from the valence-band top, the study from r²SCAN's energies, in HSE06's gap of 4.7 eV, has (+6/+5) at 0.35 eV; (+5/+4) at 0.59 eV; (+4/+2) at 2.58 eV; (+2/0) at 2.74 eV. That puts (+6/+5) 4.39 eV, (+5/+4) 4.15 eV, (+4/+2) 2.16 eV and (+2/0) 2.00 eV below HSE06's conduction-band bottom.", "At a charge of +4, it has 6 O at 1.93 to 2.01 Å. At a charge of +5, with one unpaired electron and 74% of the atoms' spin on one O, it has 6 O at 1.93 to 2.00 Å. At a charge of +6, with two unpaired electrons and 76% of the atoms' spin on two O, it has 6 O at 1.92 to 1.99 Å. At a charge of +2, it has 4 O at 1.98 to 2.04 Å. At a charge of 0, it has 2 O at 1.96 to 1.99 Å.", "The defect's own relaxation in DD-RSH-CAM gained 0.51 eV at +6, 0.39 eV at +5, 0.18 eV at +4, 0.13 eV at +3, 0.11 eV at +2, 0.12 eV at +1 and 0.14 eV at 0.", "The following capture's numbers are only for information, and aren't settled, since one of its two states isn't counted as stable. At a charge of +2 the defect can capture a hole from the valence-band top, which frees 3.02 eV. The atoms then move, by 3.9 amu^½ Å in mass-weighted distance, and give 1.52 eV to phonons, so the emission peaks at 1.51 eV. Of that relaxation, 0.44 eV is the correction for the cell's size, mostly for the ions' polarisation beyond it. The motion and its forces are only those within the cell. By the forces that set off that motion, the phonons' mean energy is 50 meV, and so the Huang–Rhys factor is 30. That makes the band 0.65 eV wide at half its height in the cold, and 0.75 eV at 300 K. The two states' parabolas cross 0.37 eV up, which is the classical barrier to capture without light. Any error in DD-RSH-CAM's gap passes into these energies. This capture is at the level (+3/+2), 3.02 eV above the valence-band top and 2.62 eV below the conduction-band bottom. That isn't among the levels above, since the state at a charge of +3 misses being stable by 0.15 eV where it comes nearest. In that state, with one unpaired electron and 58% of the atoms' spin on one Pt, it has 6 O at 1.97 to 2.28 Å.", "Where Pt has a partly filled d or f shell, its levels are less sure, since its starting structures and spins come from semilocal functionals, and a hybrid too can misplace such a shell. No run was made at a negative charge, since the search stops where PBEsol shows no level of the defect's own for more electrons, so such a state isn't ruled out. At a charge of +6 the correction for the cell's size is 1.0 eV. It takes the charge as a point, and hasn't been tested here at so high a charge, so what rests on that state is less sure than usual.", "The charge +5 is stable by only 0.08 eV, which is within this method's error, so it may not be stable at all. In the study in r²SCAN, the last hole at a charge of +6 and +5 is bound hardly more deeply, if at all, than one that traps itself in the perfect crystal, which gains 0.50 eV with its self-interaction avoided. So it may belong or pass to the host, and those charges may not be stable.", "The search can miss holes that are trapped on separate anions, and the hybrid was given a further start for them only where its notes say so, on one choice of atoms. So a state with several holes may lie lower than any here, by some tenths of an eV or more, which would move or add levels on the valence band's side.", "No charge more positive than +6 was calculated, though it may reach one, so a level may be missing, and the formation energy too high."]}, "run_times": ["HSE06 single point, with a search for lower states, in our DFT code, 2 runs (70 to 71 atoms): 444 to 560 s each on 8 vCPUs (AMD EPYC, Intel Xeon).", "HSE06 relaxation, with a search for lower states, in our DFT code (70 atoms): 16 s on one H200.", "HSE06 band edges of the host in our DFT code (14 atoms): 24 s on 16 vCPUs (AMD EPYC).", "HSE06 relaxation of the host's own cell in our DFT code (14 atoms): 191 s on 8 vCPUs (Intel Xeon).", "HSE06 band edges of the host in our DFT code (14 atoms): 157 s on 8 vCPUs (Intel Xeon).", "HSE06 relaxation, with a search for lower states, in our DFT code, 7 runs (71 atoms): 650 to 3,521 s each on 8 vCPUs (AMD EPYC, Intel Xeon).", "DD-RSH-CAM single point, with a search for lower states, in our DFT code, 2 runs (70 to 71 atoms): 620 to 886 s each on 8 vCPUs (AMD EPYC, Intel Xeon).", "DD-RSH-CAM relaxation, with a search for lower states, in our DFT code, 8 runs (70 to 71 atoms): 625 to 3,288 s each on 8 vCPUs (AMD EPYC, Intel Xeon).", "DD-RSH-CAM band edges of the host in our DFT code (14 atoms): 86 s on 16 vCPUs (AMD EPYC).", "DD-RSH-CAM relaxation of the host's own cell in our DFT code (14 atoms): 487 s on 8 vCPUs (Intel Xeon).", "DD-RSH-CAM band edges of the host in our DFT code (14 atoms): 159 s on 8 vCPUs (AMD EPYC).", "HSE06 single point of a reference in our DFT code (1 atoms): 17 s on 8 vCPUs (AMD EPYC).", "r²SCAN single point, with a search for lower states, in our DFT code, 6 runs (70 to 71 atoms): 78 to 228 s each on 8 vCPUs (AMD EPYC, Intel Xeon).", "r²SCAN single point of a reference in our DFT code (1 atoms): 3 s on 8 vCPUs (AMD EPYC).", "G₀W₀ of the host in our DFT code (14 atoms): 31 s on 16 vCPUs (Intel Xeon).", "G₀W₀ of a doped supercell in our DFT code, 3 runs (71 atoms): 132 to 174 s each on 16 vCPUs (Intel Xeon)."]}